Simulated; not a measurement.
{"formula": "Mo5Ge3", "space_group": "P6_3/mcm", "property": "relaxed structure and ground state", "method": {"name": "PBEsol", "program": "dft", "in_general": "The crystal is relaxed with density functional theory in a plane-wave PAW code, using PBEsol, a GGA functional, with spin. DFT starts from a learned potential's guess (PET-MAD or PET-OMat) where that lies near the starting structure, and from the starting structure too where the guess goes far. A few collinear magnetic orders are tried wherever a moment survives, and the relaxation keeps the starting symmetry unless such an order lowers it. All this is at 0 K, for perfectly ordered crystals, without zero-point energy, spin–orbit coupling, a Hubbard U or long-range dispersion forces."}, "structure": {"cell": {"a": 7.376, "c": 5.086}, "sites": [["Mo", "4d", "1/3", "2/3", 0], ["Mo", "6g", 0.2319, 0, 0.25], ["Ge", "6g", 0.6056, 0, 0.25]], "relaxed_in": "PBEsol", "starting_structure": "a calculated one from the Materials Project", "before_relaxation": {"space_group": "P6_3/mcm", "cell": {"a": 7.478, "c": 5.129}, "sites": [["Mo", "4d", "1/3", "2/3", 0], ["Mo", "6g", 0.2328, 0, 0.25], ["Ge", "6g", 0.6074, 0, 0.25]]}}, "values": {"volume_Å3_per_atom": 14.98, "density_g_per_cm3": 9.67, "formation_energy_eV_per_atom": -0.07, "band_gap_eV": 0.0, "magnetic_order": "none"}, "notes_on_the_results": {"notes": ["Relaxed Mo₅Ge₃: space group P6_3/mcm, 16 atoms in the primitive cell, 14.98 Å³ per atom, 9.67 g/cm³", "Neighbours: Mo1 has 8 Mo (2 at 2.54 and 6 at 3.17 Å) and 6 Ge at 2.60 Å. Mo2 has 5 Ge (2 at 2.53, 1 at 2.76 and 2 at 2.81 Å) and 10 Mo (2 at 2.96, 4 at 3.06 and 4 at 3.17 Å). Ge has 9 Mo at 2.53 to 2.81 Å and 2 Ge at 2.98 Å.", "Formation energy: −0.070 eV per atom, from bcc Mo (space group Im-3m) and Ge (space group Fd-3m).", "Magnetism: no moments. No lower state came from starting with parallel or opposed spins.", "Band gap (PBEsol): none, so it is a metal. The density of states at the Fermi level, averaged over about 0.1 eV, is 0.91 per eV per atom."]}, "run_times": {"this_calculation": ["The learned potential PET-MAD, first guess at the structure, which DFT may not use (16 atoms): 16 s on 4 vCPUs (Intel Xeon).", "PBEsol single point, 9 runs (16 atoms): from 8 s (175 k-points, light settings) to 37 s (175 k-points, spin-polarised, light settings) on 4 vCPUs, summing to 2.4 min.", "PBEsol single point, 2 runs (16 atoms, 175 k-points, spin-polarised, light settings): 22 to 35 s each on 16 vCPUs (Intel Xeon).", "PBEsol relaxation (16 atoms, 200 k-points, 5 steps): 15 s on 4 vCPUs (AMD EPYC).", "PBEsol single point with band energies (16 atoms, 216 k-points, bands at 104 k-points): 9 s on 16 vCPUs (AMD EPYC).", "Together these used 29 vCPU-minutes."]}}